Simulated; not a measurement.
{"formula": "Cs3HSe2O8", "space_group": "C2/m", "property": "band gap under pressure", "method": {"name": "r²SCAN, from cells of slightly less and more volume with the shape and atoms relaxed, at 0 K", "program": "dft", "known_error": "In our tests of r²SCAN on nine mostly stiff crystals without moments, the gap's dE/d ln V was on average 1.0 eV from the measured one and its dE/dP 7 meV per GPa, though a soft crystal's error per GPa can be many times that."}, "notes": ["The remaining notes are on the crystal's structure and ground state.", "The gap in r²SCAN is typically 20 to 30% too narrow, by our tests."], "structure": {"cell": {"a": 10.932, "b": 6.382, "c": 8.458, "beta": 112.09}, "sites": [["Cs", "2a", 0, 0, 0], ["Cs", "4i", 0.1973, 0, 0.609], ["H", "2b", 0, 0.5, 0], ["Se", "4i", 0.4301, 0, 0.2358], ["O", "4i", 0.2893, 0, 0.2608], ["O", "4i", 0.3961, 0, 0.0214], ["O", "8j", 0.0165, 0.2875, 0.3112]], "relaxed_in": "r²SCAN", "starting_structure": "a calculated one from the Materials Project"}, "values": {"gap_slope_with_pressure_meV_per_GPa": 55.5, "gap_slope_with_log_volume_eV": -1.2, "least_direct_gap_slope_with_log_volume_eV": -1.73, "hydrostatic_bulk_modulus_GPa": 21.6}, "ground_state": {"method": "r²SCAN", "program": "dft", "energy_above_hull_meV_per_atom": 0, "band_gap_eV": 4.83, "magnetic_order": "none"}, "notes_on_the_results": {"notes": ["With 2% less and more volume (steps of 0.02 in ln V), and the shape and atoms relaxed, the pressure changes by +0.46 and −0.40 GPa, which is a bulk modulus of 21.6 GPa. Each 1% of volume changes a by 0.42%, b by 0.20% and c by 0.47%, and the angles too.", "The r²SCAN gap changes by +24 meV when squeezed and by −24 meV when stretched, so dE/d ln V is −1.20 eV and dE/dP is 55.5 meV per GPa.", "The least direct gap changes by +35 meV when squeezed and by −34 meV when stretched, so its dE/d ln V is −1.73 eV and its dE/dP is 80.1 meV per GPa."]}, "run_times": {"this_property": ["r²SCAN relaxation in a fixed cell, 9 runs (14 atoms, 144 k-points): from 11 s (2 steps) to 31 s (6 steps) on 16 vCPUs (AMD EPYC), summing to 3.0 min.", "r²SCAN single point with band energies, 3 runs (14 atoms): from 7 s (45 k-points, bands at 59 k-points) to 10 s (30 k-points, bands at 58 k-points) on 16 vCPUs (AMD EPYC), summing to 26 s.", "Together these used 55 vCPU-minutes."]}}